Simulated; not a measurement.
{"material": "amorphous Si₀.₉Er₀.₁O₁.₆₇N₀.₁₉ on GaN", "family": "amorphous insulators on GaN and silicon carbide", "design": {"channel": "GaN", "host": "Si", "guest": "Er", "share": 0.1, "nitrogen": 0.1}, "what": "one cell of amorphous Si₀.₉Er₀.₁O₁.₆₇N₀.₁₉", "formula": "Er4N8O66Si36", "method": "Quenched from the melt with the learned potential PET-MAD, which also gave the vibrations, and relaxed with its cell in r²SCAN (our DFT code). The gap with vibrations is from one snapshot, so its difference from the gap at rest is noisy. A gap is at Γ. It passes over one filled level for every 20 anions, and up to as many empty ones that are spread over fewer than ten atoms. The optical permittivity is from r²SCAN in VASP.", "check_against_measurements": {"summary": "Barriers for holes were compared with 18 photoemission values from three groups, mostly of simple oxides on GaN. A change of insulator within one group's values was 0.63 eV off, against 1.03 eV for predicting no change, but among the metal oxides alone it was hardly better than predicting no change. Barriers for electrons failed the same check (1.6 eV off, no better than no change), and oxynitrides, the interface's own dipole and the other properties are unchecked.", "properties": {"barrier for holes": {"bar": "missed, with an error in a change of 0.63 eV, where 0.5 was allowed and predicting no change gives 1.03", "least_change_taken_as_resolved": "0.65 eV"}}, "failed": {"barrier for electrons": "an error in a change of 1.63 eV, against a bar of 0.50 and 1.60 for predicting no change"}}, "known_limit": "Against 12 measured cases on GaN and SiC, ten of this method's conduction edges were within about 0.8 eV, as often high as low. MgO's was about 3 eV too low, and that of an oxide of Al and Ti 1.5 eV too high. So a change in the barrier for electrons between insulators was no better than predicting none. Where our DFT code holds a lanthanide's 4f shell in the core, it uses pslibrary's PAW files with an added f projector. That projector was set by agreement with VASP, so a repeat in VASP isn't wholly independent.", "caveats": ["The learned potential treated Er as Y. DFT has Er with its 4f shell in the core, so the edges leave out any 4f levels.", "By our own rule, a cell is partly crystallised if its cations' strongest Bragg peak is over half a perfect crystal's. Glassy ones have 0.15 to 0.4 of it, and some lie between.", "The hybrid's gaps of these glasses can miss those of real films by about 2 eV either way. Silica's is 9.9 eV against a measured 8.9 (Afanas'ev and Stesmans, 2000), and MgO's barriers on GaN are 2.3 eV for holes and 0.1 for electrons, against a measured 1.2 and 2.8 (Supardan and colleagues, 2019)."], "quench_ps": 13.8, "partly_crystallised": false, "density_g_cm3": 2.98, "optical_permittivity_zz": 2.444, "gap_ev": {"r2scan": 4.838, "hse06": 5.913, "dielectric_dependent_pbe0": 8.236, "dielectric_dependent_pbe0_with_vibrations": 8.116}, "cations": {"Er": {"anions_around": 6.5, "median_bond_angstrom": 2.384}, "Si": {"anions_around": 4.0, "median_bond_angstrom": 1.628}}, "largest_force_left_ev_angstrom": 0.041, "structure_from_learned_potential": {"lattice_angstrom": [[11.712, 0.0, 0.0], [0.0, 11.712, 0.0], [0.0, 0.0, 11.712]], "sites_fractional": [["O", 0.6422, 0.5578, 0.7088], ["O", 0.841, 0.1594, 0.3323], ["O", 0.934, 0.1624, 0.6989], ["Si", 0.9362, 0.8384, 0.2242], ["Si", 0.419, 0.1051, 0.626], ["O", 0.8905, 0.3066, 0.5167], ["O", 0.7855, 0.651, 0.3493], ["Si", 0.0021, 0.8247, 0.989], ["Si", 0.8982, 0.2834, 0.3742], ["O", 0.1271, 0.5635, 0.0762], ["Si", 0.9585, 0.284, 0.6401], ["N", 0.252, 0.7993, 0.7402], ["O", 0.9884, 0.6933, 0.9485], ["Si", 0.5208, 0.8116, 0.3921], ["Si", 0.176, 0.0196, 0.5839], ["Si", 0.4864, 0.3001, 0.8011], ["Si", 0.1123, 0.8567, 0.7729], ["N", 0.9143, 0.6366, 0.5306], ["Si", 0.5478, 0.4321, 0.4402], ["O", 0.3948, 0.3466, 0.8935], ["O", 0.6263, 0.4929, 0.3428], ["O", 0.4507, 0.7725, 0.9118], ["Si", 0.506, 0.5343, 0.6752], ["Si", 0.2425, 0.7797, 0.5936], ["O", 0.8214, 0.3855, 0.3265], ["O", 0.5502, 0.137, 0.0527], ["O", 0.8988, 0.3762, 0.7254], ["Er", 0.7769, 0.4835, 0.4791], ["O", 0.4394, 0.7042, 0.353], ["Si", 0.9415, 0.0263, 0.6793], ["O", 0.5107, 0.926, 0.1291], ["O", 0.1832, 0.1663, 0.1914], ["O", 0.6415, 0.6596, 0.905], ["O", 0.4901, 0.403, 0.7102], ["O", 0.457, 0.9701, 0.6496], ["Si", 0.253, 0.6117, 0.0459], ["Si", 0.5964, 0.2634, 0.0161], ["N", 0.4913, 0.5427, 0.5285], ["O", 0.9879, 0.472, 0.9189], ["O", 0.3585, 0.5193, 0.0482], ["O", 0.5998, 0.2683, 0.8764], ["O", 0.5316, 0.1116, 0.2749], ["O", 0.0868, 0.3513, 0.0947], ["Si", 0.0215, 0.4705, 0.0618], ["O", 0.8603, 0.9645, 0.7734], ["O", 0.4159, 0.6165, 0.7486], ["O", 0.7089, 0.0321, 0.1775], ["O", 0.5653, 0.788, 0.7307], ["N", 0.0814, 0.9766, 0.6896], ["O", 0.6821, 0.949, 0.6323], ["Si", 0.8766, 0.7278, 0.4304], ["Si", 0.3044, 0.3974, 0.3823], ["O", 0.1382, 0.6974, 0.5548], ["O", 0.8796, 0.0128, 0.5541], ["Si", 0.8286, 0.0777, 0.221], ["O", 0.6491, 0.6375, 0.1549], ["O", 0.2307, 0.9028, 0.5312], ["O", 0.9195, 0.9748, 0.2564], ["O", 0.8998, 0.139, 0.1169], ["Er", 0.7145, 0.4513, 0.1729], ["Si", 0.1863, 0.2217, 0.5519], ["O", 0.8812, 0.8911, 0.9788], ["Er", 0.0704, 0.1049, 0.3091], ["O", 0.8996, 0.2704, 0.9234], ["O", 0.2338, 0.3793, 0.2679], ["O", 0.7732, 0.0834, 0.9389], ["O", 0.4407, 0.3697, 0.3775], ["O", 0.6711, 0.8856, 0.8982], ["N", 0.0083, 0.7642, 0.7324], ["O", 0.8991, 0.4873, 0.1208], ["O", 0.8136, 0.7917, 0.1834], ["O", 0.8342, 0.6383, 0.7961], ["Si", 0.5684, 0.047, 0.1554], ["Si", 0.5381, 0.0565, 0.4005], ["Si", 0.022, 0.663, 0.6219], ["Si", 0.9713, 0.6487, 0.8177], ["O", 0.7307, 0.2681, 0.0645], ["O", 0.4811, 0.1303, 0.5017], ["Si", 0.4041, 0.3888, 0.0282], ["Si", 0.3905, 0.6198, 0.4591], ["O", 0.6394, 0.3698, 0.52], ["Si", 0.8305, 0.1883, 0.0069], ["O", 0.095, 0.2984, 0.6268], ["Si", 0.7162, 0.7153, 0.2444], ["O", 0.0997, 0.8837, 0.9101], ["O", 0.5653, 0.8007, 0.5204], ["O", 0.0321, 0.5621, 0.7219], ["Si", 0.5619, 0.8823, 0.6329], ["Si", 0.3431, 0.7111, 0.8235], ["O", 0.4663, 0.1857, 0.7265], ["Si", 0.8871, 0.3939, 0.8626], ["O", 0.2993, 0.7144, 0.1238], ["N", 0.1133, 0.1099, 0.4897], ["O", 0.2539, 0.6555, 0.9119], ["O", 0.3534, 0.7175, 0.5475], ["O", 0.9741, 0.7769, 0.3415], ["O", 0.2938, 0.5349, 0.4112], ["O", 0.7966, 0.8369, 0.4625], ["Si", 0.759, 0.9576, 0.5172], ["O", 0.6725, 0.0232, 0.4293], ["O", 0.4651, 0.9366, 0.3852], ["O", 0.6196, 0.8014, 0.2957], ["Si", 0.1994, 0.2978, 0.1593], ["Si", 0.7937, 0.9547, 0.8935], ["Er", 0.4737, 0.7479, 0.1282], ["O", 0.3123, 0.3026, 0.0818], ["O", 0.0311, 0.8296, 0.1249], ["O", 0.2569, 0.3158, 0.4824], ["Si", 0.586, 0.7807, 0.8648], ["O", 0.7611, 0.4551, 0.8848], ["N", 0.2753, 0.1224, 0.6245], ["N", 0.5401, 0.379, 0.0774], ["O", 0.0267, 0.2769, 0.3369], ["Si", 0.7177, 0.5737, 0.8246]]}, "structure_after_r2scan": {"lattice_angstrom": [[11.483, 0.163, -0.252], [0.163, 11.778, -0.228], [-0.252, -0.228, 11.748]], "sites_fractional": [["O", 0.6361, 0.5562, 0.7229], ["O", 0.8424, 0.1605, 0.3368], ["O", 0.9306, 0.1699, 0.6947], ["Si", 0.937, 0.8362, 0.223], ["Si", 0.4213, 0.1009, 0.6221], ["O", 0.8955, 0.3164, 0.5173], ["O", 0.7879, 0.6453, 0.3363], ["Si", 0.0028, 0.8266, 0.9868], ["Si", 0.9018, 0.2838, 0.3768], ["O", 0.1305, 0.5665, 0.0815], ["Si", 0.9587, 0.2901, 0.6443], ["N", 0.2489, 0.8043, 0.7424], ["O", 0.9971, 0.6951, 0.9424], ["Si", 0.5111, 0.8003, 0.3848], ["Si", 0.1714, 0.0226, 0.5863], ["Si", 0.4918, 0.2955, 0.8014], ["Si", 0.1079, 0.8634, 0.7734], ["N", 0.9164, 0.6341, 0.5227], ["Si", 0.5521, 0.4324, 0.4465], ["O", 0.3948, 0.3331, 0.8925], ["O", 0.6235, 0.4927, 0.348], ["O", 0.4494, 0.778, 0.9065], ["Si", 0.5017, 0.5289, 0.6819], ["Si", 0.2416, 0.7839, 0.5959], ["O", 0.8243, 0.3854, 0.3241], ["O", 0.5508, 0.1396, 0.0532], ["O", 0.8983, 0.3798, 0.734], ["Er", 0.7817, 0.4877, 0.4726], ["O", 0.4305, 0.6908, 0.3581], ["Si", 0.9374, 0.0338, 0.6806], ["O", 0.5183, 0.9241, 0.111], ["O", 0.1908, 0.1675, 0.1933], ["O", 0.6493, 0.6774, 0.9102], ["O", 0.489, 0.3991, 0.7156], ["O", 0.4591, 0.9661, 0.642], ["Si", 0.253, 0.6147, 0.0432], ["Si", 0.5987, 0.2629, 0.0212], ["N", 0.4915, 0.5401, 0.5369], ["O", 0.9938, 0.4668, 0.9269], ["O", 0.3568, 0.5182, 0.0345], ["O", 0.608, 0.2674, 0.8823], ["O", 0.52, 0.0997, 0.27], ["O", 0.0831, 0.3536, 0.1037], ["Si", 0.0224, 0.4751, 0.0688], ["O", 0.8604, 0.9796, 0.7765], ["O", 0.4071, 0.6118, 0.7523], ["O", 0.711, 0.0335, 0.1781], ["O", 0.5609, 0.7825, 0.7236], ["N", 0.0798, 0.9822, 0.692], ["O", 0.6868, 0.9349, 0.6291], ["Si", 0.8816, 0.7223, 0.4203], ["Si", 0.3033, 0.3942, 0.3936], ["O", 0.1386, 0.699, 0.5547], ["O", 0.875, 0.0109, 0.5547], ["Si", 0.833, 0.0775, 0.2239], ["O", 0.6485, 0.6314, 0.1441], ["O", 0.2246, 0.9033, 0.5332], ["O", 0.926, 0.9732, 0.2595], ["O", 0.9079, 0.1369, 0.1253], ["Er", 0.7144, 0.4531, 0.1765], ["Si", 0.1857, 0.2221, 0.5556], ["O", 0.8756, 0.8881, 0.9732], ["Er", 0.0792, 0.1077, 0.305], ["O", 0.8975, 0.2707, 0.93], ["O", 0.2361, 0.3778, 0.2742], ["O", 0.773, 0.0882, 0.9475], ["O", 0.4423, 0.3643, 0.3891], ["O", 0.6642, 0.901, 0.8843], ["N", 0.0028, 0.7702, 0.7281], ["O", 0.8982, 0.4967, 0.1247], ["O", 0.8077, 0.795, 0.1825], ["O", 0.8337, 0.6371, 0.7927], ["Si", 0.568, 0.0454, 0.1492], ["Si", 0.527, 0.0452, 0.3935], ["Si", 0.0238, 0.6649, 0.6189], ["Si", 0.9719, 0.6571, 0.8101], ["O", 0.7357, 0.2708, 0.0767], ["O", 0.4711, 0.1221, 0.495], ["Si", 0.4012, 0.3861, 0.0259], ["Si", 0.3876, 0.618, 0.4664], ["O", 0.6538, 0.3756, 0.5235], ["Si", 0.8363, 0.1917, 0.0156], ["O", 0.0977, 0.3006, 0.6353], ["Si", 0.7146, 0.713, 0.2357], ["O", 0.0961, 0.8887, 0.9115], ["O", 0.5692, 0.7936, 0.5105], ["O", 0.0371, 0.5678, 0.7191], ["Si", 0.5635, 0.8733, 0.6261], ["Si", 0.3366, 0.712, 0.8241], ["O", 0.4807, 0.1819, 0.7201], ["Si", 0.8876, 0.3939, 0.8713], ["O", 0.3087, 0.7163, 0.1211], ["N", 0.1082, 0.1119, 0.4902], ["O", 0.2484, 0.663, 0.9118], ["O", 0.3568, 0.7219, 0.554], ["O", 0.9788, 0.7685, 0.3352], ["O", 0.2868, 0.531, 0.4257], ["O", 0.7997, 0.8332, 0.4502], ["Si", 0.7568, 0.9497, 0.5137], ["O", 0.6647, 0.0137, 0.4268], ["O", 0.4536, 0.9263, 0.3764], ["O", 0.6054, 0.7901, 0.2846], ["Si", 0.2016, 0.2978, 0.1626], ["Si", 0.7911, 0.963, 0.8904], ["Er", 0.4818, 0.7504, 0.1058], ["O", 0.3082, 0.3073, 0.08], ["O", 0.0303, 0.8285, 0.1238], ["O", 0.2554, 0.3125, 0.4877], ["Si", 0.5846, 0.7903, 0.8582], ["O", 0.7628, 0.4632, 0.8957], ["N", 0.2759, 0.1221, 0.6286], ["N", 0.5397, 0.3793, 0.0812], ["O", 0.031, 0.2748, 0.3384], ["Si", 0.7197, 0.5794, 0.8337]]}, "run_times": ["r²SCAN and HSE06 on the channel's crystal in our DFT code (4 atoms): 11 s on 16 vCPUs (Intel Xeon).", "melt, quench and vibrations of the glass with PET-MAD, 6 runs (114 atoms): 1,240 to 2,476 s each on 4 vCPUs (AMD EPYC, Intel Xeon).", "r²SCAN relaxation of the glass in our DFT code, 6 runs (114 atoms): 163 to 349 s each on 16 vCPUs (AMD EPYC, Intel Xeon).", "levels of the glass in our DFT code, once with HSE06 and twice with dielectric-dependent PBE0, 6 runs (114 atoms): 225 to 334 s each on 16 vCPUs (AMD EPYC, Intel Xeon).", "melt and quench of the insulator on the channel with PET-MAD, 10 runs (297 atoms): 1,537 to 3,090 s each on 16 vCPUs (AMD EPYC).", "r²SCAN relaxation of the stack in our DFT code, 10 runs (387 atoms): 338 to 2,160 s each on 16 vCPUs (AMD EPYC, Intel Xeon)."]}